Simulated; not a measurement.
{"reaction": "Ca(NEt2)2 → Ca(NEt2) + NEt2", "what": "Loss of NEt2 from bis(diethylamido)calcium as a radical, in the gas", "ligands": {"NEt2": "diethylamido"}, "about": "Each species is calculated as one uncharged molecule in vacuum, in its lowest form found, whatever its form in a real solid, liquid or vapour. Molecules are chosen to fill series, and some have never been made.", "series": ["Loss of NEt2 from M(NEt2)2 as a radical, in the gas", "Loss of X from CaX2 as a radical, in the gas"], "method": {"program": "The DFT code, in Gaussian basis sets, with all electrons and scalar relativity (X2C).", "structures": "Shapes, conformers and spins were searched with the learned potential OrbMol-v2. The lowest few of each spin were then relaxed in PBE0-D3(BJ), which also gave the harmonic vibrations. That used x2c-TZVPPall on C and H, and the energies' basis on other atoms.", "energies": "Single points on those structures, each with a search for lower electronic states, in x2c-TZVPPall (quadruple zeta from K on) with added diffuse functions, and with no counterpoise correction. Open shells are unrestricted, and so is a singlet where that lowers it. Each species has the spin that is lowest in ωB97M-V, which is the main method. ωB97M(2) is a double hybrid.", "CCSD(T)": "On restricted Hartree–Fock orbitals, in x2c-TZVPPall, plus MP2's change on going to x2c-QZVPPall with added diffuse functions. Hf to Hg instead have cc-pwCVTZ-PP and cc-pwCVQZ-PP, with core potentials. The valence is correlated, with any shells just under it, and the rest is frozen. It isn't extrapolated to a complete basis.", "thermal_terms": "An ideal gas at 1 bar, of rigid rotors with PBE0-D3(BJ)'s unscaled harmonic vibrations. The entropy of modes under about 100 cm⁻¹ is damped by Grimme's formula. Only one conformer counts, so entropies and free energies of floppy molecules are rough. All the methods share these terms, and the spin–orbit shift.", "charges_and_bond_orders": "Intrinsic charges and spin populations come from the DFT code's own form of intrinsic atomic orbitals, and bond orders are Wiberg–Mayer indices in similar orbitals.", "spin_orbit_coupling": "Only degenerate radicals' first-order lowering is counted, from their PBE0 orbitals, or for a free atom from the DFT code's built-in PBE atom."}, "check_against_measurements": "This reaction counts as unchecked, as the check had too few cases like it. On 36 measured main-group bond enthalpies (nearly all to H, halogens or alkyls, and none of them to Ga or In), ωB97M-V is off by a mean of 10 kJ/mol (3.1%), and passes the marks that were set beforehand.", "check_of_the_search": "Of 139 random reactions that were searched again, with 2.5 times the effort and other random starts, 0 of 263 species and 2 of 32 saddles came out over 4 kJ/mol lower. The largest fall in a barrier was 41 kJ/mol (13%). The reaction enthalpies moved by a mean of 0.1 kJ/mol (0.04%). That leaves out 1 whose repeat hadn't ended.", "products_less_reactants": {"enthalpy_at_298_K_kJ_per_mol": {"ωB97M-V": 289.4, "PBE0-D3(BJ)": 268.0, "r²SCAN-D4": 265.1, "ωB97M(2)": 276.0, "CCSD(T)": 290.1}, "agreement": "The 5 values agree on its sign. They span 25 kJ/mol, or 9% of ωB97M-V's.", "its_parts_kJ_per_mol": {"ωB97M-V electronic energy": 294.9, "spin–orbit shift": 0.0, "PBE0-D3(BJ) zero-point energy": -5.7, "heating to 298 K": 0.2}, "PBE0-D3(BJ)_entropy_at_298_K_J_per_mol_K": 179, "ωB97M-V_Gibbs_energy_at_1_bar_kJ_per_mol": {"298 K": 236, "500 K": 198, "700 K": 160}, "D3(BJ)_dispersion's_part_of_PBE0's_value_kJ_per_mol": 15.8}, "the_broken_bond_in_PBE0-D3(BJ)": {"ligand": "NEt2", "distances_Å": {"Ca–N": 2.189}, "bond_order": 0.36, "relaxed_force_constant_N_per_m": 160, "ligand's_intrinsic_charge_e": -0.91, "ligand's_Bader_charge_e": -0.78, "electronic_energy_to_part_the_unrelaxed_fragments_kJ_per_mol": 282, "their_relaxation_afterwards_kJ_per_mol": {"the rest": -5, "the ligand": -5}}, "ceilings_on_the_rate": {"method": "A rough ceiling, as no path was searched: the equilibrium constant, times the rate at which the two products would rejoin if every collision of hard spheres 5 Å across did so, and at most kT/h. A barrier to rejoining, a change of spin or the need to line up makes the real rate lower, perhaps by powers of ten. It's the forward rate alone, in the high-pressure limit, so a small molecule at a reactor's pressure can be far slower, and a surface far faster. The rates aren't checked against measurements, and an error of 10 kJ/mol changes one 8-fold at 300 °C. The methods share their entropies, whose error can be tenfold too, and isn't in the spread.", "200 °C": {"log10_of_the_rate_per_s": {"ωB97M-V": -12.6, "PBE0-D3(BJ)": -10.3, "r²SCAN-D4": -9.9, "ωB97M(2)": -11.1, "CCSD(T)": -12.7}, "spread_across_methods_in_powers_of_ten": 2.8, "in_ωB97M-V": {"set_by": "the products' parting", "ΔH_kJ_per_mol": 287, "log10_of_the_prefactor_of_exp(−ΔH/RT)_per_s": 19.1}}, "300 °C": {"log10_of_the_rate_per_s": {"ωB97M-V": -7.0, "PBE0-D3(BJ)": -5.1, "r²SCAN-D4": -4.8, "ωB97M(2)": -5.8, "CCSD(T)": -7.1}, "spread_across_methods_in_powers_of_ten": 2.3, "in_ωB97M-V": {"set_by": "the products' parting", "ΔH_kJ_per_mol": 286, "log10_of_the_prefactor_of_exp(−ΔH/RT)_per_s": 19.0}}, "400 °C": {"log10_of_the_rate_per_s": {"ωB97M-V": -3.1, "PBE0-D3(BJ)": -1.5, "r²SCAN-D4": -1.2, "ωB97M(2)": -2.1, "CCSD(T)": -3.2}, "spread_across_methods_in_powers_of_ten": 1.9, "in_ωB97M-V": {"set_by": "the products' parting", "ΔH_kJ_per_mol": 285, "log10_of_the_prefactor_of_exp(−ΔH/RT)_per_s": 19.0}}}, "species": [{"species": "Ca(NEt2)2", "name": "bis(diethylamido)calcium", "formula": "C8H20CaN2", "spin": "singlet", "starts_relaxed": {"by the learned potential": 68, "by DFT, until clearly higher": 3}, "in_PBE0-D3(BJ)": {"bonds_to_the_centre": [{"ligand": "NEt2", "count": 2, "distances_Å": {"Ca–N": 2.188}, "bond_order": 0.36, "relaxed_force_constant_N_per_m": 160, "ligand's_intrinsic_charge_e": -0.91}], "angles_degrees": {"N–Ca–N": [150]}, "centre's_charge_e": {"intrinsic": 1.81, "Bader": 1.56}, "dipole_moment_D": 3.28, "highest_filled_level_eV": -4.79, "orbital_gap_eV": 3.83, "zero_point_energy_kJ_per_mol": 716.5, "entropy_at_298_K_J_per_mol_K": 531, "strongest_harmonic_infrared_bands_[cm⁻¹,km/mol]": [[1191, 186], [1223, 195], [2887, 400], [2898, 679], [3026, 162]], "atoms_Å": "Ca 0.000 0.000 0.000; C -0.971 2.097 1.767; C 0.463 2.567 1.567; N 1.200 1.686 0.710; C 2.544 2.147 0.533; C 3.336 1.225 -0.371; H -1.535 2.765 2.418; H -1.525 2.068 0.816; H -1.012 1.106 2.243; H 0.927 2.662 2.568; H 0.425 3.601 1.171; H 2.570 3.168 0.105; H 3.073 2.233 1.502; H 2.881 1.168 -1.364; H 3.375 0.213 0.044; H 4.364 1.569 -0.499; C -2.071 -2.024 0.294; C -1.370 -2.546 -0.952; N -0.270 -1.713 -1.336; C 0.381 -2.225 -2.504; C 1.552 -1.357 -2.917; H -2.909 -2.656 0.589; H -1.393 -1.999 1.161; H -2.494 -1.021 0.133; H -2.129 -2.632 -1.754; H -1.053 -3.587 -0.747; H -0.321 -2.303 -3.357; H 0.747 -3.258 -2.344; H 1.221 -0.335 -3.131; H 2.042 -1.739 -3.814; H 2.302 -1.311 -2.123"}}, {"species": "Ca(NEt2)", "name": "(diethylamido)calcium", "formula": "C4H10CaN", "spin": "doublet", "⟨S²⟩_in_ωB97M-V": 0.75, "starts_relaxed": {"by the learned potential": 32, "by DFT, until clearly higher": 2}, "in_PBE0-D3(BJ)": {"bonds_to_the_centre": [{"ligand": "NEt2", "count": 1, "distances_Å": {"Ca–N": 2.132}, "bond_order": 0.41, "relaxed_force_constant_N_per_m": 188, "ligand's_intrinsic_charge_e": -0.95}], "centre's_charge_e": {"intrinsic": 0.95, "Bader": 0.79}, "centre's_intrinsic_spin_population": 0.93, "dipole_moment_D": 0.33, "highest_filled_level_eV": -3.73, "orbital_gap_eV": 2.09, "zero_point_energy_kJ_per_mol": 358.2, "entropy_at_298_K_J_per_mol_K": 373, "strongest_harmonic_infrared_bands_[cm⁻¹,km/mol]": [[1206, 174], [1486, 118], [2914, 133], [2920, 298], [3117, 118]], "atoms_Å": "Ca 0.000 0.000 0.000; C -0.354 2.351 -2.170; C -1.760 1.875 -1.855; N -1.759 0.812 -0.891; C -3.092 0.365 -0.602; C -3.101 -0.761 0.414; H 0.145 2.733 -1.271; H 0.255 1.541 -2.587; H -0.354 3.160 -2.903; H -2.352 2.739 -1.501; H -2.243 1.562 -2.799; H -3.719 1.190 -0.217; H -3.606 0.015 -1.516; H -4.114 -1.102 0.634; H -2.657 -0.440 1.365; H -2.544 -1.632 0.047"}}, {"species": "NEt2", "name": "diethylaminyl radical", "formula": "C4H10N", "smiles": "CC[N]CC", "spin": "doublet", "⟨S²⟩_in_ωB97M-V": 0.754}], "run_times": ["search over shapes, conformers and spins, with the learned potential OrbMol-v2, 3 runs (15 to 31 atoms): 29 to 351 s each on 4 vCPUs (AMD EPYC).", "PBE0-D3(BJ) relaxations and vibrations, in the DFT code (31 atoms): 309 s on 16 vCPUs (AMD EPYC).", "single points in four functionals, with PBE0's charges and bond orders, in the DFT code (31 atoms): 158 s on 16 vCPUs (AMD EPYC).", "PBE0-D3(BJ) relaxations and vibrations, in the DFT code (16 atoms): 214 s on 8 vCPUs (AMD EPYC).", "single points in four functionals, with PBE0's charges and bond orders, in the DFT code (16 atoms): 250 s on 8 vCPUs (AMD EPYC).", "PBE0-D3(BJ) relaxations and vibrations, in the DFT code (15 atoms): 48 s on 4 vCPUs (AMD EPYC).", "single points in four functionals, with PBE0's charges and bond orders, in the DFT code (15 atoms): 64 s on 4 vCPUs (AMD EPYC).", "CCSD(T) in a triple-zeta basis, and MP2 in a quadruple-zeta one, in the DFT code (31 atoms): 44 s on one H200.", "CCSD(T) in a triple-zeta basis, and MP2 in a quadruple-zeta one, in the DFT code, 2 runs (15 to 16 atoms): 129 to 660 s each on 16 vCPUs (AMD EPYC).", "PBE0-D3(BJ) single points of the two unrelaxed fragments, in the DFT code (16 atoms): 13 s on 8 vCPUs (AMD EPYC)."]}